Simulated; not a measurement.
{"formula": "Mn3Ti3Sb2O16", "space_group": "P1", "property": "electric field gradients and quadrupole couplings", "method": {"name": "r²SCAN+U (U = 1.7 eV on Mn and 1.4 eV on Ti)", "program": "dft", "known_error": "In our tests on 74 crystals, none a known magnet or with a U, 83 quadrupole couplings lay typically 10% from the measured ones, but small ones can be far off, and in four salts with nearly degenerate d orbitals Fe's Mössbauer splittings were mostly 1.6 to 3 times too large."}, "notes": ["The gradients are for atoms at rest. Vzz is the tensor's principal value of largest size. A coupling is the size of eQVzz/h, for the isotope's tabulated quadrupole moment Q (Stone, IAEA, INDC(NDS)-0833, 2021). A site's number counts its element's sites in the structure's order.", "Spin–orbit coupling is left out, which can move the gradients at and beside Sb. In our tests it moved some heavy elements' by next to nothing, and Bi's in Bi₂Se₃ by over half.", "The gradients are those of the magnetic state, whose order, uneven filling of the orbitals or slight distortion can give a site a gradient or an asymmetry that the structure's symmetry forbids. Where it makes a site's atoms differ, the largest is given. An NQR line leaves out the hyperfine field of that order, which would split it.", "The remaining notes are on the crystal's structure and ground state.", "In our tests on oxides, the gap in r²SCAN with a U missed measured ones by 0.5 eV on average, and was about as often too wide as too narrow.", "r²SCAN+U can choose the wrong magnetic order, or give one to a crystal that really has none."], "caution": "Some of these results are doubtful; see the notes after them.", "structure": {"cell": {"a": 5.854, "b": 5.935, "c": 9.24, "alpha": 90.74, "beta": 90.37, "gamma": 119.03}, "sites": [["Mn", "1a", 0, 0, 0], ["Mn", "1a", 0.1642, 0.3296, 0.4961], ["Mn", "1a", 0.5014, 0.5122, 0.0025], ["Ti", "1a", 0.1729, 0.8293, 0.5043], ["Ti", "1a", 0.5116, 0.0179, 0.0018], ["Ti", "1a", 0.6717, 0.3353, 0.5036], ["Sb", "1a", 0.0106, 0.5103, 0.7814], ["Sb", "1a", 0.6627, 0.8143, 0.2781], ["O", "1a", 0.1716, 0.8349, 0.896], ["O", "1a", 0.1829, 0.3567, 0.889], ["O", "1a", 0.2949, 0.6711, 0.6369], ["O", "1a", 0.332, 0.1684, 0.5928], ["O", "1a", 0.3363, 0.1805, 0.0938], ["O", "1a", 0.3727, 0.6849, 0.1254], ["O", "1a", 0.504, 0.4984, 0.3932], ["O", "1a", 0.5067, 0.9856, 0.3958], ["O", "1a", 0.6667, 0.8259, 0.9016], ["O", "1a", 0.6794, 0.3415, 0.8955], ["O", "1a", 0.7853, 0.6513, 0.1316], ["O", "1a", 0.8036, 0.1093, 0.1344], ["O", "1a", 0.85, 0.6416, 0.6311], ["O", "1a", 0.8591, 0.2198, 0.6332], ["O", "1a", 0.9851, 0.9649, 0.3896], ["O", "1a", 0.9992, 0.4918, 0.398]], "relaxed_in": "r²SCAN+U (U = 1.7 eV on Mn and 1.4 eV on Ti)", "starting_structure": "a calculated one from the Alexandria database"}, "values": {"sites": {"Mn1": {"Vzz_1e21_V_per_m2": -4.49, "asymmetry": 0.81, "isotope": "55Mn", "quadrupole_coupling_size_MHz": 35.8, "highest_NQR_line_MHz": 9.78}, "Mn2": {"Vzz_1e21_V_per_m2": 4.44, "asymmetry": 0.6, "isotope": "55Mn", "quadrupole_coupling_size_MHz": 35.4, "highest_NQR_line_MHz": 10.0}, "Mn3": {"Vzz_1e21_V_per_m2": 3.55, "asymmetry": 0.93, "isotope": "55Mn", "quadrupole_coupling_size_MHz": 28.3, "highest_NQR_line_MHz": 7.56}, "Ti1": {"Vzz_1e21_V_per_m2": 4.94, "asymmetry": 0.85, "isotope": "49Ti", "quadrupole_coupling_size_MHz": 29.5, "highest_NQR_line_MHz": 5.83}, "Ti2": {"Vzz_1e21_V_per_m2": -5.14, "asymmetry": 0.89, "isotope": "49Ti", "quadrupole_coupling_size_MHz": 30.7, "highest_NQR_line_MHz": 6.02}, "Ti3": {"Vzz_1e21_V_per_m2": -4.5, "asymmetry": 0.65, "isotope": "49Ti", "quadrupole_coupling_size_MHz": 26.9, "highest_NQR_line_MHz": 5.51}, "Sb1": {"Vzz_1e21_V_per_m2": -5.79, "asymmetry": 0.27, "Vzz_axis": "at 31° to its shortest bond (to O)", "isotope": "121Sb", "quadrupole_coupling_size_MHz": 76.0, "highest_NQR_line_MHz": 22.5}, "Sb2": {"Vzz_1e21_V_per_m2": -6.15, "asymmetry": 0.65, "Vzz_axis": "at 45° to its shortest bond (to O)", "isotope": "121Sb", "quadrupole_coupling_size_MHz": 80.7, "highest_NQR_line_MHz": 22.6}, "O1": {"Vzz_1e21_V_per_m2": 8.39, "asymmetry": 0.85, "isotope": "17O", "quadrupole_coupling_size_MHz": 5.19, "highest_NQR_line_MHz": 1.41}, "O2": {"Vzz_1e21_V_per_m2": 10.0, "asymmetry": 0.88, "isotope": "17O", "quadrupole_coupling_size_MHz": 6.22, "highest_NQR_line_MHz": 1.68}, "O3": {"Vzz_1e21_V_per_m2": 5.52, "asymmetry": 0.55, "isotope": "17O", "quadrupole_coupling_size_MHz": 3.42, "highest_NQR_line_MHz": 0.975}, "O4": {"Vzz_1e21_V_per_m2": 3.37, "asymmetry": 0.06, "isotope": "17O", "quadrupole_coupling_size_MHz": 2.09, "highest_NQR_line_MHz": 0.625}, "O5": {"Vzz_1e21_V_per_m2": -4.84, "asymmetry": 0.99, "isotope": "17O", "quadrupole_coupling_size_MHz": 3.0, "highest_NQR_line_MHz": 0.794}, "O6": {"Vzz_1e21_V_per_m2": -7.57, "asymmetry": 0.9, "isotope": "17O", "quadrupole_coupling_size_MHz": 4.69, "highest_NQR_line_MHz": 1.26}, "O7": {"Vzz_1e21_V_per_m2": 8.26, "asymmetry": 0.74, "isotope": "17O", "quadrupole_coupling_size_MHz": 5.11, "highest_NQR_line_MHz": 1.41}, "O8": {"Vzz_1e21_V_per_m2": 8.24, "asymmetry": 0.59, "isotope": "17O", "quadrupole_coupling_size_MHz": 5.1, "highest_NQR_line_MHz": 1.44}, "O9": {"Vzz_1e21_V_per_m2": -6.1, "asymmetry": 0.75, "isotope": "17O", "quadrupole_coupling_size_MHz": 3.77, "highest_NQR_line_MHz": 1.04}, "O10": {"Vzz_1e21_V_per_m2": 8.68, "asymmetry": 0.95, "isotope": "17O", "quadrupole_coupling_size_MHz": 5.37, "highest_NQR_line_MHz": 1.43}, "O11": {"Vzz_1e21_V_per_m2": -7.64, "asymmetry": 0.96, "isotope": "17O", "quadrupole_coupling_size_MHz": 4.73, "highest_NQR_line_MHz": 1.26}, "O12": {"Vzz_1e21_V_per_m2": 5.62, "asymmetry": 0.99, "isotope": "17O", "quadrupole_coupling_size_MHz": 3.48, "highest_NQR_line_MHz": 0.921}, "O13": {"Vzz_1e21_V_per_m2": 5.47, "asymmetry": 0.75, "isotope": "17O", "quadrupole_coupling_size_MHz": 3.39, "highest_NQR_line_MHz": 0.933}, "O14": {"Vzz_1e21_V_per_m2": 6.03, "asymmetry": 0.84, "isotope": "17O", "quadrupole_coupling_size_MHz": 3.73, "highest_NQR_line_MHz": 1.01}, "O15": {"Vzz_1e21_V_per_m2": 8.68, "asymmetry": 0.48, "isotope": "17O", "quadrupole_coupling_size_MHz": 5.37, "highest_NQR_line_MHz": 1.55}, "O16": {"Vzz_1e21_V_per_m2": 4.23, "asymmetry": 0.78, "isotope": "17O", "quadrupole_coupling_size_MHz": 2.62, "highest_NQR_line_MHz": 0.718}}}, "ground_state": {"method": "r²SCAN+U", "program": "dft", "energy_above_hull_meV_per_atom": 111, "magnetic_order": "ferromagnetic"}, "notes_on_the_results": {"notes": ["By Löwdin's projections, Sb1's p orbital along the axis of Vzz holds 0.59 electrons, and the two across it 0.57 each on average; Sb2's p orbital along the axis of Vzz holds 0.59 electrons, and the two across it 0.57 each on average. These counts move charge from anions to cations, so they compare only between sites with like neighbours, and to about 0.03 electron. In our tests an imbalance of under 0.2 electron followed the gradient poorly.", "Where the asymmetry is near 1, Vzz's sign and axis say little.", "The remaining notes are on the crystal's structure and ground state.", "The electrons with a U may settle in several states, and this is the lowest that a search found in this cell."]}, "run_times": {"this_property": ["r²SCAN+U single point with electric field gradients (24 atoms, 168 k-points, spin-polarised): 2.5 min on 16 vCPUs (AMD EPYC).", "r²SCAN+U single point (24 atoms, 168 k-points, spin-polarised): 2.7 min on 16 vCPUs (AMD EPYC).", "Together these used 84 vCPU-minutes."]}}